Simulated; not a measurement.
{"formula": "Zr3Al", "space_group": "Pm-3m", "property": "relaxed structure and ground state", "method": {"name": "revPBE+D3", "program": "dft", "in_general": "The crystal is relaxed with density functional theory in a plane-wave PAW code, using revPBE+D3, with spin. That is revPBE, a GGA functional, with the D3(BJ) correction for dispersion forces. DFT starts from a learned potential's guess (PET-MAD or PET-OMat) where that lies near the starting structure, and from the starting structure too where the guess goes far. A few collinear magnetic orders are tried wherever a moment survives, and the relaxation keeps the starting symmetry unless such an order lowers it. All this is at 0 K, for perfectly ordered crystals, without zero-point energy, spin–orbit coupling or a Hubbard U."}, "values": {"volume_Å3_per_atom": 19.84, "density_g_per_cm3": 6.29, "formation_energy_eV_per_atom": -0.325, "band_gap_eV": 0.0, "magnetic_order": "none"}, "structure": {"cell": {"a": 4.298}, "sites": [["Zr", "3c", 0, 0.5, 0.5], ["Al", "1a", 0, 0, 0]], "relaxed_in": "revPBE+D3", "starting_structure": "a calculated one from the Materials Project", "before_relaxation": {"space_group": "Pm-3m", "cell": {"a": 4.377}, "sites": [["Zr", "3c", 0, 0.5, 0.5], ["Al", "1a", 0, 0, 0]]}}, "notes_on_the_results": {"notes": ["Relaxed Zr₃Al: space group Pm-3m, 4 atoms in the primitive cell, 19.84 Å³ per atom, 6.29 g/cm³", "Neighbours: Zr has 8 Zr at 3.04 Å and 4 Al at 3.04 Å [cuboctahedron]. Al has 12 Zr at 3.04 Å [cuboctahedron].", "Formation energy: −0.325 eV per atom, from hcp Zr (space group P6_3/mmc) and fcc Al (space group Fm-3m).", "Magnetism: no moments. No lower state came from starting with parallel spins.", "Band gap (revPBE+D3): none, so it is a metal. The density of states at the Fermi level, averaged over about 0.1 eV, is 0.65 per eV per atom."]}, "run_times": {"this_calculation": ["revPBE+D3 single point, 4 runs (4 atoms): from 3 s (500 k-points, spin-polarised, light settings) to 4 s (500 k-points, light settings) on 4 vCPUs (AMD EPYC), summing to 15 s.", "revPBE+D3 relaxation, 2 runs (4 atoms): 7 s (2,916 k-points, 3 steps) and 9 s (500 k-points, 5 steps) on 4 vCPUs (AMD EPYC).", "revPBE+D3 single point with band energies (4 atoms, 9×9×9 k-mesh, bands at 118 k-points): 3 s on 4 vCPUs (AMD EPYC).", "s-dftd3, D3 dispersion energies at several volumes (4 atoms): 1 s on 4 vCPUs (AMD EPYC).", "Together these used 2.3 vCPU-minutes."]}}